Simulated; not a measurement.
{"formula": "La3NiGa3Sn2", "space_group": "P-62m", "property": "orbital make-up of the electronic states", "method": {"name": "r²SCAN, with Löwdin's projections of the states", "program": "our DFT code", "known_error": "In our tests on 61 crystals, our DFT code and VASP agreed within 0.05 eV on a centre and 1 point on a share nine times in ten, but another choice of orbitals often changes a share by 10 to 60% of itself, and typically moves a centre by 0.1 eV, or by 0.3 for an early metal's d and 0.7 for a metal's p."}, "notes": ["Our DFT code projects the states on free atoms' orbitals, made orthogonal by Löwdin's method, and our own script averages over energy, so counts and shares are approximate.", "A shell's centre is the mean energy of the middle 80% of its filled states, over all its element's atoms, and its marks are the means around their 10% and 90% points. Its count includes its share of the bonds, so a formally empty shell has one too.", "Energies are from the Fermi level, and states are counted down to −12 eV, or −17 for La 5d, Ga 4s, Ga 4p, Sn 5s and Sn 5p. A shell may have gaps between its marks, so its centre is a mean and needn't be a level. Weight in a distant band can pull a mark far out, and the centre too.", "Densities of states are of both spins, and are converged to about 5%, except beside narrow peaks and in dips. Those at the Fermi level are averaged over about 0.1 eV, so beside a steep edge they take in its tail.", "The rest of the states lies in shells that aren't named, such as most elements' outer s, or in no orbital, as between the atoms. Most metals' empty p shells aren't projected on, so their neighbours' counts and shares take in part of that weight.", "The d shell of La is wide enough to take in part of the neighbours' states, so its weight in the filled states and at the Fermi level can be too high.", "The f shell of La is empty in the free atom, so its count is mixed in from other states, and its weight in the filled states and at the Fermi level depends much on the projection.", "These states are calculated without spin–orbit coupling, which would split Sn 5p."], "values": {"filled_shells": {"La 5d": {"electrons_per_atom": 2.2, "centre_eV": -2.21, "lower_mark_eV": -6.6, "upper_mark_eV": -0.4}, "La 4f": {"electrons_per_atom": 0.2, "centre_eV": -1.61, "lower_mark_eV": -4.3, "upper_mark_eV": -0.3}, "Ni 3d": {"electrons_per_atom": 8.8, "centre_eV": -1.96, "lower_mark_eV": -2.5, "upper_mark_eV": -1.1}, "Ga 4s": {"electrons_per_atom": 1.2, "centre_eV": -6.14, "lower_mark_eV": -8.7, "upper_mark_eV": -2.3}, "Ga 4p": {"electrons_per_atom": 2.0, "centre_eV": -2.82, "lower_mark_eV": -7.2, "upper_mark_eV": -0.7}, "Sn 5s": {"electrons_per_atom": 1.3, "centre_eV": -7.23, "lower_mark_eV": -8.4, "upper_mark_eV": -4.2}, "Sn 5p": {"electrons_per_atom": 2.7, "centre_eV": -1.99, "lower_mark_eV": -4.8, "upper_mark_eV": -0.8}}, "states_at_the_fermi_level_per_eV_per_atom": 0.59, "mean_states_per_eV_per_atom_in_ranges_from_the_fermi_level": {"−1.5 to 0 eV": 0.65, "−0.3 to 0 eV": 0.48, "0 to 0.3 eV": 0.53, "0 to 1.5 eV": 0.6}, "shares_at_the_fermi_level_percent": {"La 5d": 41, "Ni 3d": 18, "Ga 4p": 15, "Sn 5p": 13, "Ga 4s": 4, "La 4f": 4, "Sn 5s": 1, "the rest": 4}, "states_at_the_fermi_level_per_eV_per_atom_of_its_element": {"La 5d": 0.73, "La 4f": 0.069, "Ni 3d": 0.94, "Ga 4s": 0.073, "Ga 4p": 0.27, "Sn 5s": 0.02, "Sn 5p": 0.34}}, "structure": {"cell": {"a": 7.545, "c": 4.487}, "sites": [["La", "3f", 0.3757, 0, 0], ["Ni", "1a", 0, 0, 0], ["Ga", "3g", 0.7884, 0, 0.5], ["Sn", "2d", "1/3", "2/3", 0.5]], "relaxed_in": "r²SCAN", "starting_structure": "a calculated one from the Alexandria database"}, "ground_state": {"method": "r²SCAN", "program": "our DFT code", "energy_above_hull_meV_per_atom": 121, "magnetic_order": "none"}, "notes_on_the_results": {"notes": ["Within 1.5 eV of the Fermi level the density of states, per eV and atom and averaged over about 0.1 eV, is highest (1.22) at −1.35 eV. It stays above half of that from −2.88 to −1.12 eV, which reaches beyond those 1.5 eV. Within 1.5 eV of the Fermi level it is lowest (0.30) at −0.40 eV."]}, "run_times": {"this_property": ["Our DFT code, r²SCAN single point with density of states (9 atoms, 288 k-points, 1,500-point k-mesh for the density of states): 21 s on 16 vCPUs (AMD EPYC)."]}}